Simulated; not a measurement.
{"formula": "CaMgS2", "space_group": "Cmcm", "property": "electric field gradients and quadrupole couplings", "method": {"name": "r²SCAN", "program": "dft", "known_error": "In our tests on 74 crystals, 83 quadrupole couplings of various elements lay typically 10% from the measured ones, and within 25% four times in five, though small ones can be far off."}, "notes": ["The gradients are for atoms at rest. Vzz is the tensor's principal value of largest size. A coupling is the size of eQVzz/h, for the isotope's tabulated quadrupole moment Q (Stone, IAEA, INDC(NDS)-0833, 2021). A site's number counts its element's sites in the structure's order.", "The remaining notes are on the crystal's structure and ground state.", "The gap in r²SCAN is typically 20 to 30% too narrow, by our tests."], "caution": "Some of these results are doubtful; see the notes after them.", "structure": {"cell": {"a": 4.065, "b": 15.87, "c": 5.525}, "sites": [["Ca", "4c", 0, 0.1842, 0.25], ["Mg", "4c", 0, 0.42, 0.25], ["S", "4c", 0, 0.572, 0.25], ["S", "4c", 0, 0.8201, 0.25]], "relaxed_in": "r²SCAN", "starting_structure": "a calculated one from the Alexandria database"}, "values": {"sites": {"Ca": {"Vzz_1e21_V_per_m2": -0.77, "asymmetry": 0.91, "isotope": "43Ca", "quadrupole_coupling_size_MHz": 0.757, "highest_NQR_line_MHz": 0.148}, "Mg": {"Vzz_1e21_V_per_m2": -1.54, "asymmetry": 0.01, "Vzz_axis": "along b (towards a neighbouring S)", "isotope": "25Mg", "quadrupole_coupling_size_MHz": 7.4, "highest_NQR_line_MHz": 2.22}, "S1": {"Vzz_1e21_V_per_m2": -3.62, "asymmetry": 0.61, "isotope": "33S", "quadrupole_coupling_size_MHz": 6.08, "highest_NQR_line_MHz": 3.23}, "S2": {"Vzz_1e21_V_per_m2": -3.76, "asymmetry": 0.55, "isotope": "33S", "quadrupole_coupling_size_MHz": 6.3, "highest_NQR_line_MHz": 3.3}}}, "ground_state": {"method": "r²SCAN", "program": "dft", "energy_above_hull_meV_per_atom": 96, "magnetic_order": "none"}, "notes_on_the_results": {"notes": ["Where the asymmetry is near 1, Vzz's sign and axis say little.", "The remaining notes are on the crystal's structure and ground state.", "Another structure of this formula, one from the Materials Project in space group R-3m, lies 67 meV per atom below the crystal."]}, "run_times": {"this_property": ["r²SCAN single point with electric field gradients (8 atoms, 216 k-points): 14 s on 4 vCPUs (Intel Xeon)."]}}